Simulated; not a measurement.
{"film": "amorphous Al₂O₃", "guest": "Ti", "method": "Plane-wave PAW DFT in our DFT code, at Γ, in fixed periodic cells with one added atom of the guest. Many starts were proposed by a learned potential, and r²SCAN found every structure here, with a cutoff of 330 eV, coarse grids and a held total spin. Energies are single points at those structures, with a free spin and the program's search for lower electronic states, in r²SCAN, r²SCAN+rVV10 and PBEsol at 570 eV, and in HSE06 and DD-PBE0 at 510 eV. (The cutoffs are smooth, and the program's warnings quote their upper ends, 10% higher.) Another method may prefer another site, spin or path than r²SCAN's. DD-PBE0 is PBE0 with 1/ε∞ of exact exchange, here 0.36. A full shell with a wide gap was tested for a magnetic state only in r²SCAN. There is no spin–orbit coupling, and no thermal or zero-point term. A cell's highest filled and lowest empty Kohn–Sham levels are given where they lie at the guest, shifted for its images, which can put them outside the gap.", "cells": "The film is modelled by 6 periodic cells, with no surface, which were chosen from 8 for a low energy and a wide gap. First the learned potential PET-MAD-S 1.6 quenched them from the melt at a median rate of about 60 K/ps, with springs to keep hot anions from pairing. r²SCAN, in an earlier build of our DFT code, then aged each by keeping whichever of over 100 local disturbances lowered it, and r²SCAN+rVV10 relaxed it to zero stress. This record uses 4 of them.", "check_against_measurements": "We found no measured energy of solution or charge level to check these against. Ten ions' bonds in silica, two silicate glasses and As₂Se₃ were a mean of 3.7% from those in X-ray absorption, and mostly too long, which missed our mark of 3%. The measured ions have compensating charges nearby, which these lack, and six are in a glass of another composition.", "known_errors": "Cells scatter by a median 0.14 eV, and in 10 trials another seed's first search moved the stablest energy by a mean of 0.15 eV (each about 6% of a typical one), and at worst by 0.65 eV. In cells four times as large, 9 energies at charge +1 moved by a mean of 0.02 eV (about 1%), 16 at +2 by 0.10 eV (2%), and 10 at higher charges by 0.25 eV (5%), and at worst by 0.53 eV. About a tenth of charged sites have a potential that is centred away from the guest, and can be further off. VASP's r²SCAN, at the same structures, differed from 21 energies of solution by a mean of 0.04 eV (1.5%). A search twice as hard found a site over 0.1 eV lower for 16 of 81 charges, and ended that much higher for 3. Real films have rarer and deeper sites, and other defects, than a few small cells do, and their density may differ.", "film_alone": {"atoms_in_a_cell": {"Al": 44, "O": 66}, "density_g_per_cm3": 3.18, "r²SCAN_permittivity_at_Γ_as_a_median_of_three_cells": {"static": 7.99, "optical": 2.79}, "gap_at_Γ_eV": {"r²SCAN": 4.46, "r²SCAN+rVV10": 4.38, "PBEsol": 3.7, "HSE06": 5.53, "DD-PBE0": 7.41}}, "definitions": "An energy of solution is that of moving one atom from its own crystal (hcp Ti, relaxed in each semilocal method on a dense mesh), or from the vacuum, to the lowest site found in a cell. Any electrons go to or from the middle of that method's gap. A real contact sets another Fermi level, and each eV higher adds the charge × 1 eV, so a negative energy needn't mean that the metal dissolves. A charge is the whole cell's, and needn't be the guest's oxidation state. Its images are corrected by Kumagai and Oba's scheme. Charges from 0 to +4 were tried. A learned potential relaxed over 100 starts in a cell, in its voids and its bonds, and at each charge r²SCAN relaxed the lowest few and some others. In cell 1 r²SCAN also started from low sites found there for Pb, Al and In. In cell 2 r²SCAN also started from low sites found there for Fe and Mn. In cell 3 r²SCAN also started from low sites found there for Mo, Cr and Rh. In cell 4 r²SCAN also started from low sites found there for Y, Zr and W. The guest replaces no atom, so a slow reaction with the film could end lower. A charge has values only if r²SCAN leaves no loose electron, hole or spin in the film in at least half of the cells, though the film's own bonds may take up or give a pair of electrons. A level under 0 or over the gap lies in a band. Two of the film's atoms count as bonded up to 0.33 Å over their covalent radii's sum, unless both are Si, Ge, B or P and they share two or more N, O or C neighbours. A bond is listed as broken or made only if their distance also changes by over 0.5 Å, and a metal's contacts with metals, Si or Ge aren't listed.", "stablest_charge_at_mid-gap": {"r²SCAN": "+3", "r²SCAN+rVV10": "+3", "PBEsol": "+3", "HSE06": "+3", "DD-PBE0": "+3"}, "its_mean_energy_of_solution_eV": {"from_its_crystal": {"r²SCAN": -2.27, "r²SCAN+rVV10": -2.49, "PBEsol": -1.99}, "from_the_free_atom": {"r²SCAN": -6.91, "r²SCAN+rVV10": -7.36, "PBEsol": -7.82, "HSE06": -7.65, "DD-PBE0": -8.19}}, "references'_moments_μB": {"the_free_atom": {"r²SCAN": 4.0, "r²SCAN+rVV10": 4.0, "PBEsol": 4.0, "HSE06": 2.0, "DD-PBE0": 2.0}}, "mean_charge_levels_over_the_valence_edge_eV": {"r²SCAN": {"+4/+3": 1.2, "+3/+2": 2.87, "+2/+1": 3.44, "+1/0": 3.84}, "r²SCAN+rVV10": {"+4/+3": 1.2, "+3/+2": 2.85, "+2/+1": 3.39, "+1/0": 3.82}, "PBEsol": {"+4/+3": 1.3, "+3/+2": 2.62, "+2/+1": 2.68, "+1/0": 3.41}, "HSE06": {"+4/+3": 1.71, "+3/+2": 3.72, "+2/+1": 4.42, "+1/0": 4.71}, "DD-PBE0": {"+4/+3": 2.53, "+3/+2": 4.81, "+2/+1": 5.72, "+1/0": 5.88}}, "methods_agree_on": {"the_stablest_charge": true, "the_sign_from_its_crystal": true, "the_sign_from_the_free_atom": true}, "by_charge": {"0": {"mean_from_its_crystal_eV": {"r²SCAN": 1.2, "r²SCAN+rVV10": 1.0, "PBEsol": 1.17}, "mean_from_the_free_atom_eV": {"r²SCAN": -3.45, "r²SCAN+rVV10": -3.87, "PBEsol": -4.66, "HSE06": -3.1, "DD-PBE0": -2.89}, "r²SCAN_lowest_sites": {"cell 1": {"from_its_crystal_eV": 2.38, "film's_bonds_changed": {"broken": {"Al–O": 3}, "made": {"Al–O": 1}}, "neighbours_Å": "O 2.07, O 2.17, O 2.21, O 2.24, O 2.27, O 2.52, O 2.74", "guest's_Bader_charge_e": 1.56, "cell's_moment_μB": 2.0, "guest's_Hirshfeld_moment_μB": 1.62, "highest_filled_level": {"over_the_film's_valence_edge_eV": 3.89, "share_on_the_guest": 0.82}, "atoms_within_3.6_Å_of_the_guest_xyz": "O -1.81 0.59 -0.80; O 0.69 1.68 1.19; O -0.86 -1.93 0.64; O -0.83 0.05 2.08; O 1.64 -0.89 1.29; O 0.91 1.95 -1.32; O 1.74 -0.38 -2.08; Al 2.42 1.02 -1.31; Al -2.20 -1.14 1.62; Al 2.29 1.00 1.68; Al 0.61 -0.90 2.83; O -0.59 -2.04 -2.19; Al -0.66 -3.05 -0.71; O 1.28 -2.83 -0.78; Al 0.65 3.15 0.12; Al 1.87 -2.56 0.82; Al -2.16 2.28 -1.03; Al 1.22 -2.02 -2.37; Al -0.73 1.60 3.01; Al -3.31 -0.25 -1.10; O 3.28 1.25 0.21"}, "cell 2": {"from_its_crystal_eV": 1.0, "film's_bonds_changed": {"broken": {"Al–O": 13}, "made": {"Al–O": 9}}, "neighbours_Å": "O 1.85, O 1.98, O 2.13, O 2.36, Al 2.69, Al 2.89", "guest's_Bader_charge_e": 1.06, "cell's_moment_μB": 0, "highest_filled_level": {"over_the_film's_valence_edge_eV": 2.99, "share_on_the_guest": 0.45}, "lowest_empty_level": {"over_the_film's_valence_edge_eV": 4.41, "share_on_the_guest": 0.75}, "atoms_within_3.6_Å_of_the_guest_xyz": "O -0.69 -1.70 0.26; O 0.60 1.46 1.20; O -1.93 0.33 0.83; O 2.01 -0.67 -1.04; Al 2.41 -0.62 1.00; Al -0.36 -0.45 -2.83; Al 0.71 -2.64 0.95; Al -2.40 -1.59 0.54; O 1.81 2.24 -1.18; Al 0.01 1.60 2.85; Al 1.42 2.92 0.48; Al 1.70 -2.23 -1.79; Al -3.18 0.96 -0.35; Al 2.89 0.82 -1.56; O -0.80 0.12 3.39; Al -2.40 0.19 2.57; O 1.00 -3.35 -0.71"}, "cell 3": {"from_its_crystal_eV": 0.7, "film's_bonds_changed": {"broken": {"Al–O": 15}, "made": {"Al–O": 24}}, "neighbours_Å": "O 2.12, O 2.19, O 2.25, O 2.25, O 2.30, O 2.40", "guest's_Bader_charge_e": 1.43, "cell's_moment_μB": 2.0, "guest's_Hirshfeld_moment_μB": 1.51, "highest_filled_level": {"over_the_film's_valence_edge_eV": 3.95, "share_on_the_guest": 0.76}, "atoms_within_3.6_Å_of_the_guest_xyz": "O -1.15 -0.74 -1.62; O 1.78 -0.10 1.28; O 0.24 1.90 -1.18; O 0.45 -2.16 0.44; O 1.45 -0.68 -1.66; O -0.77 1.44 1.75; Al -2.48 -0.87 -0.50; Al -0.71 -0.01 2.93; Al 0.07 -0.90 -2.90; Al 1.20 -2.59 -1.14; Al 1.62 -1.77 1.94; Al -1.28 -2.40 1.47; Al -2.56 1.51 0.97; Al 0.45 2.73 1.60; Al 3.23 0.60 0.60; O 2.00 2.56 0.80; O -0.18 -1.76 2.88; Al 1.79 2.70 -1.01; O -3.53 0.56 -0.25"}, "cell 4": {"from_its_crystal_eV": 0.7, "film's_bonds_changed": {"broken": {"Al–O": 15}, "made": {"Al–O": 14}}, "neighbours_Å": "O 1.91, O 2.06, O 2.10, O 2.15, O 2.21, O 2.59, Al 2.59", "guest's_Bader_charge_e": 1.45, "cell's_moment_μB": 0.0, "guest's_Hirshfeld_moment_μB": 0.04, "highest_filled_level": {"over_the_film's_valence_edge_eV": 2.45, "share_on_the_guest": 0.5}, "lowest_empty_level": {"over_the_film's_valence_edge_eV": 4.1, "share_on_the_guest": 0.73}, "atoms_within_3.6_Å_of_the_guest_xyz": "O -0.41 -0.17 -1.86; O -0.36 2.02 0.11; O -1.13 0.17 1.76; O 1.56 -1.24 -0.82; O 1.20 -0.81 1.68; O -0.48 -2.50 0.48; Al 2.39 0.63 -0.77; Al 1.32 -2.37 0.66; Al -1.27 1.93 1.65; Al 0.63 -1.66 -2.41; Al -0.25 -0.77 3.00; Al -1.64 0.89 -2.68; Al 2.71 0.02 1.96; Al 0.92 3.25 -0.19; O 2.36 2.48 -0.85"}}}, "+1": {"mean_from_its_crystal_eV": {"r²SCAN": -0.41, "r²SCAN+rVV10": -0.63, "PBEsol": -0.4}, "mean_from_the_free_atom_eV": {"r²SCAN": -5.06, "r²SCAN+rVV10": -5.51, "PBEsol": -6.22, "HSE06": -5.04, "DD-PBE0": -5.06}, "r²SCAN_lowest_sites": {"cell 1": {"from_its_crystal_eV": 0.53, "charge_correction_in_that_eV": 0.22, "film's_bonds_changed": {"broken": {"Al–O": 1}}, "neighbours_Å": "O 2.04, O 2.10, O 2.18, O 2.30, O 2.32, O 2.36, O 2.57, Al 2.67", "cell's_moment_μB": 1.0, "guest's_Hirshfeld_moment_μB": 0.96, "highest_filled_level": {"over_the_film's_valence_edge_eV": 3.11, "share_on_the_guest": 0.81}}, "cell 2": {"from_its_crystal_eV": -0.57, "charge_correction_in_that_eV": 0.16, "film's_bonds_changed": {"broken": {"Al–O": 11}, "made": {"Al–O": 10}}, "neighbours_Å": "O 1.87, O 1.96, O 2.13, O 2.20, Al 2.84", "guest's_Bader_charge_e": 1.6, "cell's_moment_μB": 1.0, "guest's_Hirshfeld_moment_μB": 0.88, "highest_filled_level": {"over_the_film's_valence_edge_eV": 2.37, "share_on_the_guest": 0.8}, "lowest_empty_level": {"over_the_film's_valence_edge_eV": 3.71, "share_on_the_guest": 0.78}, "atoms_within_3.6_Å_of_the_guest_xyz": "O -0.57 -1.72 0.50; O 0.63 1.28 1.35; O -1.93 0.23 0.88; O 1.92 -0.80 -0.69; Al -0.44 -0.60 -2.74; O 1.74 2.07 -1.04; Al -2.33 -1.65 0.64; Al 0.65 -2.88 1.10; Al 1.40 2.77 0.63; Al 2.85 0.66 -1.37; Al 1.63 -2.35 -1.59; Al -3.16 0.88 -0.27; Al -0.03 1.43 2.97; Al 3.01 -0.95 1.28; O -0.87 -0.04 3.47"}, "cell 3": {"from_its_crystal_eV": -1.0, "charge_correction_in_that_eV": 0.12, "film's_bonds_changed": {"broken": {"Al–O": 16}, "made": {"Al–O": 24}}, "neighbours_Å": "O 1.99, O 2.11, O 2.12, O 2.17, O 2.23, O 2.44", "guest's_Bader_charge_e": 1.72, "cell's_moment_μB": 1.0, "guest's_Hirshfeld_moment_μB": 0.96, "highest_filled_level": {"over_the_film's_valence_edge_eV": 2.75, "share_on_the_guest": 0.78}}, "cell 4": {"from_its_crystal_eV": -0.6, "charge_correction_in_that_eV": 0.3, "film's_bonds_changed": {"broken": {"Al–O": 13}, "made": {"Al–O": 12}}, "neighbours_Å": "O 1.93, O 2.01, O 2.04, O 2.10, O 2.21, O 2.28", "guest's_Bader_charge_e": 1.98, "cell's_moment_μB": 1.0, "guest's_Hirshfeld_moment_μB": 0.84, "highest_filled_level": {"over_the_film's_valence_edge_eV": 1.8, "share_on_the_guest": 0.76}, "lowest_empty_level": {"over_the_film's_valence_edge_eV": 3.43, "share_on_the_guest": 0.72}}}}, "+2": {"mean_from_its_crystal_eV": {"r²SCAN": -1.62, "r²SCAN+rVV10": -1.82, "PBEsol": -1.23}, "mean_from_the_free_atom_eV": {"r²SCAN": -6.27, "r²SCAN+rVV10": -6.7, "PBEsol": -7.05, "HSE06": -6.7, "DD-PBE0": -7.08}, "r²SCAN_lowest_sites": {"cell 1": {"from_its_crystal_eV": -1.27, "charge_correction_in_that_eV": 0.44, "film's_bonds_changed": {"broken": {"Al–O": 12}, "made": {"Al–O": 8}}, "neighbours_Å": "O 2.01, O 2.05, O 2.08, O 2.14, O 2.25, O 2.38", "guest's_Bader_charge_e": 1.66, "cell's_moment_μB": 2.0, "guest's_Hirshfeld_moment_μB": 1.43, "highest_filled_level": {"over_the_film's_valence_edge_eV": 3.6, "share_on_the_guest": 0.67}, "atoms_within_3.6_Å_of_the_guest_xyz": "O -0.22 1.87 0.69; O 1.78 -0.64 -0.80; O -1.20 0.39 -1.66; O -0.67 -2.00 0.35; O 0.61 -0.63 2.08; O -2.17 0.17 0.98; Al 2.26 0.92 -1.40; Al -1.57 1.65 1.77; Al -2.10 -1.56 1.36; Al -0.56 1.74 -2.56; Al 0.33 -2.49 1.91; O 2.35 2.30 -0.26; O 1.23 1.39 -2.76; Al -2.33 -0.77 -2.27; O 2.08 -2.44 1.09; Al 0.92 3.26 0.59; Al -0.99 -3.19 -0.87; Al 0.65 0.56 3.41; Al 2.65 -2.23 -0.68"}, "cell 2": {"charge_correction_in_that_eV": 0.72, "film's_bonds_changed": {"broken": {"Al–O": 7}, "made": {"Al–O": 9}}, "neighbours_Å": "O 2.06, O 2.06, O 2.12, O 2.23, O 2.39", "guest's_Bader_charge_e": 1.59, "cell's_moment_μB": 2.0, "guest's_Hirshfeld_moment_μB": 1.61, "highest_filled_level": {"over_the_film's_valence_edge_eV": 2.64, "share_on_the_guest": 0.75}, "atoms_within_3.6_Å_of_the_guest_xyz": "O 0.15 -0.76 1.91; O 1.19 -1.46 -0.84; O 0.26 2.10 -0.21; O -2.00 0.54 -0.81; O 0.34 0.50 -2.31; Al 1.60 -0.72 -2.39; Al -1.45 0.37 -2.58; Al 1.95 2.42 0.29; Al 0.43 2.36 -2.00; O -0.85 -3.03 0.41; Al 0.64 -3.07 -0.55; O -2.56 -0.67 1.80; Al -3.27 -0.41 0.09; O 1.68 2.11 2.05; O 3.23 1.13 0.04; Al -2.19 2.49 -0.87; Al 0.77 1.06 3.19; Al -1.33 -1.01 3.08; Al 1.36 -1.70 2.80; O -1.27 2.23 -2.51"}, "cell 3": {"from_its_crystal_eV": -2.15, "charge_correction_in_that_eV": 0.59, "film's_bonds_changed": {"broken": {"Al–O": 15}, "made": {"Al–O": 15}}, "neighbours_Å": "O 1.93, O 2.02, O 2.17, O 2.20, O 2.21, O 2.57", "guest's_Bader_charge_e": 1.63, "cell's_moment_μB": 2.0, "guest's_Hirshfeld_moment_μB": 1.42, "highest_filled_level": {"over_the_film's_valence_edge_eV": 3.1, "share_on_the_guest": 0.77}, "atoms_within_3.6_Å_of_the_guest_xyz": "O 0.29 1.89 -0.21; O -1.29 -0.57 -1.45; O 1.34 -0.57 -1.61; O 0.33 -2.13 0.46; O 1.59 0.04 1.53; O -1.21 1.39 1.79; Al 1.22 -1.64 1.96; Al -0.11 -0.89 -2.75; Al -2.70 -0.96 -0.54; O -0.54 -1.32 2.62; Al 0.08 2.74 1.35; Al 0.96 -2.83 -1.01; Al -0.82 0.31 3.17; Al 3.18 0.44 0.87; Al 1.65 2.77 -0.94; Al -1.46 -2.54 1.71; Al -2.93 1.56 1.20; O 3.08 1.71 -0.32; O -3.56 0.39 0.11"}, "cell 4": {"from_its_crystal_eV": -1.4, "charge_correction_in_that_eV": 0.67, "film's_bonds_changed": {"broken": {"Al–O": 16}, "made": {"Al–O": 20}}, "neighbours_Å": "O 2.13, O 2.24, O 2.26, O 2.30, O 2.47, O 2.66", "guest's_Bader_charge_e": 1.62, "cell's_moment_μB": 2.0, "guest's_Hirshfeld_moment_μB": 1.71, "highest_filled_level": {"over_the_film's_valence_edge_eV": 2.95, "share_on_the_guest": 0.85}}}}, "+3": {"mean_from_its_crystal_eV": {"r²SCAN": -2.27, "r²SCAN+rVV10": -2.49, "PBEsol": -1.99}, "mean_from_the_free_atom_eV": {"r²SCAN": -6.91, "r²SCAN+rVV10": -7.36, "PBEsol": -7.82, "HSE06": -7.65, "DD-PBE0": -8.19}, "r²SCAN_lowest_sites": {"cell 1": {"from_its_crystal_eV": -2.3, "charge_correction_in_that_eV": 1.33, "film's_bonds_changed": {"broken": {"Al–O": 12}, "made": {"Al–O": 8}}, "neighbours_Å": "O 1.93, O 1.96, O 2.06, O 2.06, O 2.16, O 2.34", "guest's_Bader_charge_e": 2.03, "cell's_moment_μB": 1.0, "guest's_Hirshfeld_moment_μB": 0.86, "highest_filled_level": {"over_the_film's_valence_edge_eV": 1.79, "share_on_the_guest": 0.79}, "lowest_empty_level": {"over_the_film's_valence_edge_eV": 2.96, "share_on_the_guest": 0.75}, "atoms_within_3.6_Å_of_the_guest_xyz": "O -0.19 1.83 0.60; O 1.73 -0.52 -0.78; O -0.69 -1.92 0.26; O -1.13 0.37 -1.68; O 0.59 -0.58 2.00; O -2.14 0.19 0.92; Al -1.57 1.68 1.72; Al 2.32 0.99 -1.49; Al -2.13 -1.54 1.31; Al 0.33 -2.45 1.87; Al -0.61 1.77 -2.63; O 2.33 2.32 -0.32; O 2.06 -2.38 1.03; O 1.21 1.41 -2.78; Al -2.31 -0.75 -2.33; Al -1.00 -3.17 -0.93; Al 0.92 3.30 0.53; Al 0.65 0.59 3.39; Al 2.64 -2.18 -0.73; Al 2.40 -1.17 2.38"}, "cell 2": {"from_its_crystal_eV": -2.03, "charge_correction_in_that_eV": 1.68, "film's_bonds_changed": {"broken": {"Al–O": 7}, "made": {"Al–O": 6}}, "neighbours_Å": "O 1.84, O 1.97, O 2.01, O 2.15, O 2.16, O 2.81", "guest's_Bader_charge_e": 2.0, "cell's_moment_μB": 1.0, "guest's_Hirshfeld_moment_μB": 0.89, "highest_filled_level": {"over_the_film's_valence_edge_eV": 1.65, "share_on_the_guest": 0.83}, "lowest_empty_level": {"over_the_film's_valence_edge_eV": 3.04, "share_on_the_guest": 0.37}, "atoms_within_3.6_Å_of_the_guest_xyz": "O 0.12 1.81 0.33; O 0.70 -1.43 -1.15; O -0.51 -1.32 1.43; O 1.81 -0.62 0.98; O -1.94 -0.77 -0.55; Al -1.49 -2.30 0.17; O -0.60 0.16 -2.73; Al 1.06 -1.49 2.39; Al 2.16 -2.08 -0.35; Al 1.65 2.54 -0.28; O 1.19 2.03 -2.05; Al -2.09 -0.58 -2.29; O 2.92 1.30 -0.54; Al 0.58 -1.24 -2.99; Al -0.71 3.07 1.37; O -2.41 2.38 1.19"}, "cell 3": {"from_its_crystal_eV": -3.08, "charge_correction_in_that_eV": 1.53, "film's_bonds_changed": {"broken": {"Al–O": 15}, "made": {"Al–O": 12}}, "neighbours_Å": "O 1.88, O 2.01, O 2.03, O 2.08, O 2.12, O 2.68, O 2.73", "guest's_Bader_charge_e": 2.02, "cell's_moment_μB": 1.0, "guest's_Hirshfeld_moment_μB": 0.86, "highest_filled_level": {"over_the_film's_valence_edge_eV": 1.5, "share_on_the_guest": 0.8}, "lowest_empty_level": {"over_the_film's_valence_edge_eV": 2.87, "share_on_the_guest": 0.8}, "atoms_within_3.6_Å_of_the_guest_xyz": "O 0.13 1.87 -0.21; O -1.41 -0.50 -1.34; O 1.14 -0.34 -1.64; O 0.35 -2.02 0.36; O 1.49 0.09 1.52; O -0.77 -1.11 2.32; O -1.40 1.51 1.79; Al 1.09 -1.60 1.94; Al -0.30 -0.80 -2.73; Al -2.90 -0.92 -0.57; Al -0.09 2.81 1.34; Al 0.82 -2.87 -1.05; Al 3.07 0.50 0.86; Al 1.49 2.79 -0.96; Al -1.02 0.41 3.15; O 2.92 1.75 -0.35; Al -1.76 -2.49 1.81"}, "cell 4": {"from_its_crystal_eV": -1.66, "charge_correction_in_that_eV": 1.6, "film's_bonds_changed": {"broken": {"Al–O": 16}, "made": {"Al–O": 19}}, "neighbours_Å": "O 1.97, O 2.05, O 2.12, O 2.13, O 2.41, O 2.85", "guest's_Bader_charge_e": 2.07, "cell's_moment_μB": 1.0, "guest's_Hirshfeld_moment_μB": 0.91, "highest_filled_level": {"over_the_film's_valence_edge_eV": 0.65, "share_on_the_guest": 0.83}, "lowest_empty_level": {"over_the_film's_valence_edge_eV": 1.96, "share_on_the_guest": 0.83}, "atoms_within_3.6_Å_of_the_guest_xyz": "O -1.78 -0.77 -0.35; O -0.16 0.64 1.94; O 0.35 -1.91 0.86; O 1.93 0.11 -0.90; O -0.99 1.08 -1.91; O 0.72 2.74 0.36; Al -2.50 0.42 -1.47; Al -0.20 2.43 1.79; O 2.25 -0.29 2.06; Al 1.87 -1.10 -2.23; O 0.82 -2.46 -1.76; Al 2.06 -2.01 1.74; Al 0.81 -0.16 3.28; Al -0.55 -2.62 2.26; Al -2.92 -1.99 0.29"}}}, "+4": {"mean_from_its_crystal_eV": {"r²SCAN": -1.23, "r²SCAN+rVV10": -1.5, "PBEsol": -1.44}, "mean_from_the_free_atom_eV": {"r²SCAN": -5.88, "r²SCAN+rVV10": -6.38, "PBEsol": -7.26, "HSE06": -6.59, "DD-PBE0": -7.01}, "r²SCAN_lowest_sites": {"cell 1": {"from_its_crystal_eV": -1.57, "charge_correction_in_that_eV": 2.62, "film's_bonds_changed": {"broken": {"Al–O": 13}, "made": {"Al–O": 8}}, "neighbours_Å": "O 1.84, O 1.88, O 1.98, O 2.00, O 2.01, O 2.33", "guest's_Bader_charge_e": 2.36, "cell's_moment_μB": 0, "lowest_empty_level": {"over_the_film's_valence_edge_eV": 1.32, "share_on_the_guest": 0.78}, "atoms_within_3.6_Å_of_the_guest_xyz": "O 1.63 -0.40 -0.75; O -0.14 1.79 0.55; O -1.08 0.33 -1.62; O -0.70 -1.86 0.23; O 0.48 -0.49 1.89; O -2.13 0.21 0.91; Al -1.56 1.70 1.72; Al -2.14 -1.52 1.32; Al 2.33 1.07 -1.52; Al 0.33 -2.42 1.86; O 2.06 -2.31 1.00; Al -0.66 1.79 -2.63; O 1.17 1.44 -2.78; O 2.36 2.37 -0.33; Al -2.32 -0.76 -2.31; Al -0.98 -3.16 -0.94; Al 0.63 0.60 3.39; Al 0.96 3.32 0.52; Al 2.67 -2.22 -0.74"}, "cell 2": {"from_its_crystal_eV": -1.04, "charge_correction_in_that_eV": 3.24, "film's_bonds_changed": {"broken": {"Al–O": 7}, "made": {"Al–O": 6}}, "neighbours_Å": "O 1.81, O 1.86, O 1.96, O 2.02, O 2.03, O 2.69", "guest's_Bader_charge_e": 2.33, "cell's_moment_μB": 0, "lowest_empty_level": {"over_the_film's_valence_edge_eV": 1.12, "share_on_the_guest": 0.8}}, "cell 3": {"from_its_crystal_eV": -2.11, "charge_correction_in_that_eV": 3.02, "film's_bonds_changed": {"broken": {"Al–O": 15}, "made": {"Al–O": 13}}, "neighbours_Å": "O 1.81, O 1.83, O 1.88, O 2.01, O 2.03", "guest's_Bader_charge_e": 2.35, "cell's_moment_μB": 0, "lowest_empty_level": {"over_the_film's_valence_edge_eV": 1.25, "share_on_the_guest": 0.76}, "atoms_within_3.6_Å_of_the_guest_xyz": "O 1.04 -0.26 -1.46; O -0.05 1.83 0.00; O -1.49 -0.45 -1.05; O 1.25 0.09 1.57; O 0.17 -1.96 0.50; Al -0.46 -0.80 -2.62; Al 0.86 -1.60 2.12; O -0.96 -1.12 2.54; O -1.61 1.54 2.02; Al 0.62 -2.93 -0.84; Al 2.91 0.51 1.05; Al 1.31 2.82 -0.75; Al -3.06 -0.91 -0.36; Al -0.30 2.81 1.57; O 2.73 1.76 -0.17; O -0.24 -2.55 -2.29; O -0.65 0.94 -3.29; Al 2.24 0.06 -2.73; Al -1.24 0.41 3.35"}, "cell 4": {"from_its_crystal_eV": -0.22, "charge_correction_in_that_eV": 2.9, "film's_bonds_changed": {"broken": {"Al–O": 17}, "made": {"Al–O": 18}}, "neighbours_Å": "O 1.79, O 1.92, O 1.93, O 2.06, O 2.60, O 2.80", "guest's_Bader_charge_e": 2.35, "cell's_moment_μB": 0, "lowest_empty_level": {"over_the_film's_valence_edge_eV": 0.74, "share_on_the_guest": 0.78}, "atoms_within_3.6_Å_of_the_guest_xyz": "O 0.31 -1.60 0.74; O -0.23 0.71 1.77; O -1.77 -0.63 -0.42; O 1.79 0.09 -1.00; O -1.02 1.11 -2.12; O 0.70 2.70 0.22; O 2.20 -0.22 1.93; Al -0.25 2.52 1.65; Al -2.52 0.50 -1.61; Al 1.77 -1.10 -2.37; O 0.75 -2.49 -1.89; Al 0.77 -0.12 3.15; Al 2.05 -1.94 1.62; Al -0.58 -2.60 2.11; Al -2.91 -1.93 0.13; Al 3.30 1.17 -0.72"}}}}, "doubts": ["Some of these results are doubtful; see the notes after them."], "notes_on_the_results": {"doubts": ["At charge 0 in cell 1, in r²SCAN, r²SCAN+rVV10 and PBEsol, an electron lies in the film, away from the guest.", "At charge 0 in cell 2, the state in DD-PBE0 has opposite spins on different atoms, but the structure was found without spin.", "At charge 0 in cell 3, in r²SCAN, r²SCAN+rVV10, PBEsol and HSE06, an electron lies in the film, away from the guest.", "At charge 0, the cells' sites rank quite differently in PBEsol and DD-PBE0 than in r²SCAN, so the mean there is probably too high, and its levels unsure.", "At charge +1 in cell 3, in r²SCAN, r²SCAN+rVV10 and HSE06, an electron lies in the film, away from the guest.", "At charge +1, the cells' sites rank quite differently in PBEsol than in r²SCAN, so the mean there is probably too high, and its levels unsure.", "At charge +2, the cells' sites rank quite differently in PBEsol than in r²SCAN, so the mean there is probably too high, and its levels unsure.", "At charge +3, the cells' sites rank quite differently in PBEsol than in r²SCAN, so the mean there is probably too high, and its levels unsure.", "At charge +4, the cells' sites rank quite differently in PBEsol than in r²SCAN, so the mean there is probably too high, and its levels unsure."]}, "run_times": ["the guest's starting places, by geometry alone, 4 runs: 5 to 7 s each on 4 vCPUs (AMD EPYC, Intel Xeon).", "relaxations with a learned potential, and not DFT, 40 runs (111 atoms): 6 to 24 s each on one shared H100.", "relaxations at each charge, in r²SCAN at the searches' cutoff, in our DFT code (111 atoms): 122 s on one H200.", "relaxations at each charge, in r²SCAN at the searches' cutoff, in our DFT code, 24 runs (111 atoms): 190 to 1,497 s each on 4 vCPUs (AMD EPYC 9755).", "relaxations of the film with the guest taken out, in r²SCAN at the searches' cutoff, in our DFT code, 21 runs (110 atoms): 100 to 951 s each on 4 vCPUs (AMD EPYC 9755).", "single points in r²SCAN, with the search for lower states, in our DFT code, 21 runs (110 atoms): 41 to 245 s each on 8 vCPUs (AMD EPYC 9755).", "single points in r²SCAN, then r²SCAN+rVV10, then PBEsol, with the search for lower states, in our DFT code, 24 runs (110 to 111 atoms): 32 to 650 s each on 8 vCPUs (AMD EPYC, AMD EPYC 9755).", "single points in HSE06, then DD-PBE0, with the search for lower states, in our DFT code, 5 runs (110 to 111 atoms): 12 to 29 s each on one H200.", "single points in HSE06, then DD-PBE0, with the search for lower states, in our DFT code, 19 runs (111 atoms): 14 to 54 s each on one H100.", "relaxations at each charge, in r²SCAN at the searches' cutoff, in our DFT code, 3 runs (111 atoms): 85 to 171 s each on one H100.", "the free atom in r²SCAN, in our DFT code (1 atoms): 245 s on 8 vCPUs (AMD EPYC).", "the free atom in r²SCAN+rVV10, in our DFT code (1 atoms): 95 s on 8 vCPUs (AMD EPYC).", "the free atom in PBEsol, in our DFT code (1 atoms): 60 s on 8 vCPUs (AMD EPYC).", "the free atom in HSE06, in our DFT code (1 atoms): 80 s on 8 vCPUs (AMD EPYC).", "the free atom in DD-PBE0, in our DFT code (1 atoms): 115 s on 8 vCPUs (AMD EPYC).", "the guest's own crystal, relaxed in r²SCAN, in our DFT code (2 atoms): 14 s on 8 vCPUs (AMD EPYC).", "the guest's own crystal, relaxed in r²SCAN+rVV10, in our DFT code (2 atoms): 18 s on 8 vCPUs (AMD EPYC).", "the guest's own crystal, relaxed in PBEsol, in our DFT code (2 atoms): 10 s on 8 vCPUs (AMD EPYC)."]}